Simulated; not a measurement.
{"defect": "a dangling bond on O, backed by one Si", "passivant": "Cl in place of the O", "place": "3.8 Å into the amorphous SiO₂ from interface 2, Si(001) under SiO₂", "stack": "SiO₂ on Si(001) (model 2)", "series": ["one dangling bond's passivants (at H143, a dangling bond on O, backed by one Si) in a stack of SiO₂ on Si(001) (model 2), by the passivant"], "model": "The clean cell has 257 atoms and is 12.2 × 12.2 Å in the plane. It repeats 18 Å of Si and 12 Å of amorphous SiO₂, with no vacuum. In the plane the Si has r²SCAN's lattice constant (a = 5.444 Å). The film is one small, fully bonded network of about 2.2 g/cm³, which stands in for the glass. The channel's atoms with one, two and three bonds to O number 5, 4 and 3 at interface 1, and 3, 4 and 5 at interface 2. The cell is one of 48 networks that were annealed by switching bonds under a model of springs, with six H atoms on chosen sorts of site. The learned potential PET-MAD relaxed the lowest, and r²SCAN chose among eight for a low energy, a clean gap, a small field in the channel and a usual density. The cell was aged until 47 anneals and pushes with PET-MAD proposed nothing that r²SCAN put 0.01 eV lower. r²SCAN then relaxed its atoms and its period. A real interface has many local structures, and this is only one.", "method": "Plane-wave PAW DFT in our DFT code, with waves that fade out about a cutoff of 510 eV and end at 561, the one k-point (¼, ¼, ¼) and 0.01 eV of Gaussian smearing. The meta-GGA r²SCAN and the screened hybrid HSE06 each relaxed all the atoms, at a fixed lattice. The learned potential PET-MAD, which knows no charge, relaxed 11 starts of the bare defect and 13 with the passivant, and proposed their forms. Rough neutral single points, and then the relaxed states' orbitals, suggested which charges could be stable with the Fermi level between about -1.6 and 2.7 eV on HSE06's scale below. No charge past ±4 was tried, nor past ±2 in a cell that differs from the clean one only by an O atom or an added H. r²SCAN relaxed the likeliest forms, and any that were built by rule, with the charge +1, 0 or −1 when bare and 0 with the passivant. HSE06 relaxed the lowest of them, and further starts. Each charge's lowest state was then solved again with a free spin and a search for lower electronic states. A charge counts only if it stays at the defect, and its periodic images are removed by this study's own solution of Komsa and Pasquarello's model for layered dielectrics. The single points are only of the charges that HSE06 holds. So small a cell can't show a shallow level. A layer's band edges are calculated apart, in the same functional on a k-mesh, and lined up by the potential at its inner atoms. They are the bulk material's, and lack a thin layer's confinement, though a monolayer's are those of the lone sheet. A crystal's have r²SCAN's shift from spin–orbit coupling, which nothing else has, and a glass's lie in the tails of its bands. No energy has vibrations or temperature.", "known_errors": "Against 10 measured activation energies of H₂'s reaction with dangling bonds and of the H's loss, with zero-point terms, HSE06 was 0.35 eV off on average (16% of their size). That missed our marks, but beat predicting no change between like cases. The others' mean misses were: HISS 0.36 eV (17%), r²SCAN 0.39 eV (18%). At the Si and Ge of a channel, its barriers counted from H₂ in the gas were on average 0.33 eV too low (21%), and its energies to free an H atom 0.48 eV too high (18%). Some of the measured barriers count from H₂ dissolved in the oxide, which could move that first error by 0.1 eV (6%) either way. Those are all in Si, SiGe, SiC or SiO₂, and no other material's, passivant's or step's energy was checked. r²SCAN's anharmonic X–H stretches were on average 2.6% from 12 measured ones, some of them on free surfaces. That failed our check, as it did no better between like cases than predicting no change. Against 10 measured levels of dangling bonds at Si and SiC under SiO₂, HSE06 was 0.58 eV off on average (28% of the gap). That failed our check, as it did no better between like cases than predicting no change. On Si its +1/0 levels were on average 0.31 eV too low (28%), and its 0/−1 levels 0.13 eV too high (12%). On SiC those of a C adatom over a second-layer C, which may not be the measured centre, were 2.01 eV too high (62%). Against 46 measured levels of main-group defects in bulk crystals, placed in the middle of such stacks' channels, HSE06 gave a value for 43, and was 0.13 eV off on average (7% of the gap). That missed our marks, but beat predicting no change between like cases. Against 24 measured levels of transition metals placed likewise, HSE06 was 0.18 eV off on average (13% of the gap). That passed our check. Against 9 measured levels in insulators, which are less surely assigned, HSE06 gave a value for 7, and was 0.54 eV off on average (8% of the insulator's calculated gap), mostly too low. That missed our marks, but beat predicting no change between like cases. Against 36 measured valence offsets at insulators, HSE06 was 0.73 eV off on average (36% of their size), mostly too low. That missed our marks, but beat predicting no change between like cases. HSE06's isotropic hyperfine couplings were a median of 22% from 9 measured ones. That missed our marks, but beat predicting no change between like cases. This stack's HSE06 barrier for holes from Si into amorphous SiO₂, as a mean over its interfaces, is 0.73 eV (16%) under the median of 4 laboratories' measurements. This stack's HSE06 barrier for electrons from the valence edge of Si into amorphous SiO₂, as a mean over its interfaces, is 0.51 eV (12%) under the median of 2 laboratories' measurements. A 4×4 k-mesh moved r²SCAN's formation energies of seven defects by up to 0.03 eV (about 1%) in a stack on Si that is 12 Å wide, and a Si vacancy's by 0.18 eV (about 5%) in one of 11 Å. The search for forms had one round unless the method says two, and it can miss a lower one, above all in a glass. After one round, a harder search put some charge over 0.1 eV lower in r²SCAN in 18 of 70 random defects, by 0.55 eV on average (19% of those formation energies) and up to 1.3. After two, a third round did so in 8 of 50 others, by 0.47 eV on average (23% of those formation energies) and up to 1.0. A state with fewer than two unpaired electrons had our DFT code's light search for lower electronic states, and its standard one lowered none of 180 such states. In 139 defects, VASP's r²SCAN levels on the same structures differed by 0.02 eV on average (0.8% of the first layer's HSE06 gap). In 73 cases drawn at random, a wider search from another seed found a passivated form over 0.1 eV lower in r²SCAN for 21, by up to 3.44 eV (74% of its binding energy). In 69 cases, VASP's r²SCAN binding energy on the same structures differed by 0.03 eV on average (0.5%).", "notes": ["Bare: In charge −1 the atoms ended in different forms in HSE06 and r²SCAN, so part of their difference is one of structure.", "Bare: The defect may have further levels in its own layer's wider gap, since a charge whose orbital lies in the bands of Si can't be kept on it here.", "Bare: In charge −1 it lies 2.6 Å into the amorphous SiO₂ from interface 2, Si(001) under SiO₂.", "Bare: At a level outside the gap of Si, one of the two charges would in time give its carrier to those bands. It stays at the defect here, since this thin cell's gap is wider or its own atoms hold it.", "With the passivant: No other charge was run, as no form had an orbital at the defect that could take one in that range. This cell can't show a shallow level.", "With the passivant: The defect may have further levels in its own layer's wider gap, since a charge whose orbital lies in the bands of Si can't be kept on it here."], "conventions": "Edges, levels and orbitals count from each functional's own valence edge of Si, where that layer comes nearest to the bare defect. A built-in field makes that edge vary with depth, which moves any energy that changes the charge. A binding energy is what it takes to remove the passivant, and a reaction energy is negative where passivation gives energy off. An energy at an edge or at mid-gap has the Fermi level there in Si, and each defect in its lowest held charge. Atoms keep their numbers in the clean stack, added ones follow those, and z runs across the layers. Each near atom is at its periodic image nearest the defect, so a bond may cross the cell's edge. An IAO charge is an atom's charge in our DFT code's intrinsic atomic orbitals.", "band_edges_eV": {"HSE06": {"Si": {"valence": 0.0, "conduction": 1.13}, "amorphous SiO₂": {"valence": -3.73, "conduction": 3.74}}, "HISS": {"Si": {"valence": 0.0, "conduction": 1.41}, "amorphous SiO₂": {"valence": -4.23, "conduction": 4.31}}, "TASK": {"Si": {"valence": 0.0, "conduction": 1.0}, "amorphous SiO₂": {"valence": -3.54, "conduction": 4.95}}, "r²SCAN": {"Si": {"valence": 0.0, "conduction": 0.76}, "amorphous SiO₂": {"valence": -3.14, "conduction": 3.22}}, "G₀W₀ from HSE06, in the bulk crystal, on HSE06's scale, with no like correction to the defect's levels": {"known_error": "G₀W₀'s edges aren't shown to be better than the hybrids'. It has no vertex terms or vibrations, its gap of Si is 1.41 eV, or 26% over the 1.12 measured at room temperature, and a start from r²SCAN made seven crystals' gaps 6 to 15% narrower.", "Si": {"valence": -0.55, "conduction": 0.86}}}, "reaction_energy_at_mid-gap_eV": {"exchanging atoms with Cl₂ molecules and O₂ molecules": {"HSE06": -0.12, "HISS": -0.21, "r²SCAN": -0.11}}, "effect on the gap of Si": {"bare, it has the charge −1 across the gap, as a fixed charge or an ionised acceptor; with the passivant, it is neutral across the gap": ["HSE06", "HISS", "r²SCAN"]}, "lowest_held_charges_as_the_Fermi_level_rises_through_that_gap": {"bare": {"HSE06": ["−1"], "HISS": ["−1"], "TASK": ["−1"], "r²SCAN": ["−1"]}, "passivated": {"HSE06": ["0"], "HISS": ["0"], "r²SCAN": ["0"]}}, "charge_transition_levels_eV": {"bare": {"0/−1": {"HSE06": -0.39, "HISS": -0.08, "TASK": -0.49}}, "passivated": "No deep level was found."}, "agreement_of_the_functionals": {"all_give_the_reaction_with_the_elements_one_sign": true, "all_give_one_effect_on_the_gap": true}, "bare_at_mid-gap_in_HSE06": [{"charge": "−1", "net_spin_moment_mu_B": 0, "atoms": [{"atom": "O142", "bonds_angstrom": {"Si160": 1.589, "Si124": 1.841}, "bond_angles_degrees": [90.1], "iao_charge": -0.98, "iao_charge_in_the_clean_stack": -0.86}], "new_bonds_angstrom": {"Si124–O142": 1.84}, "largest_move_of_a_host_atom_angstrom": {"within 5 Å": 1.1, "beyond": 0.27}, "localised_orbitals": [{"eV": -2.13, "spin": "both", "filling": 1.0, "share_on_the_near_atoms": 0.51, "largest_shares": {"O142": 0.27, "O249": 0.15}}], "included_correction_for_periodic_images_eV": 0.15}], "passivated_in_HSE06": [{"charge": "0", "net_spin_moment_mu_B": 0, "atoms": [{"atom": "Cl258", "bonds_angstrom": {"Si160": 2.023}, "iao_charge": -0.28}], "new_bonds_angstrom": {"Si160–Cl258": 2.02}, "largest_move_of_a_host_atom_angstrom": {"within 5 Å": 0.24, "beyond": 0.18}, "included_correction_for_periodic_images_eV": 0.0, "near_atoms_angstrom": {"Cl258": [0.0, 0.0, 0.0], "Si160": [-1.94, 0.56, 0.18], "O249": [-2.81, -0.82, 0.24], "O184": [-2.24, 1.63, -1.0], "O188": [2.5, 0.57, 1.48], "O208": [-2.14, 1.35, 1.54], "O228": [-1.09, -2.77, 0.23], "O182": [2.34, 1.42, -1.61], "O180": [0.06, 2.84, -1.53], "O241": [1.68, 2.8, 0.49], "Si124": [-2.31, -2.15, 1.07], "Si121": [1.6, 2.74, -1.12], "O214": [-0.01, -2.6, -2.19], "O192": [1.82, -0.78, -2.9], "O242": [2.35, -2.06, 1.66], "O199": [-1.91, -1.63, 2.55], "Si3": [-1.52, 3.04, -1.41]}}], "run_times": ["r²SCAN relaxation in our DFT code, 7 runs (256 to 257 atoms): 65 to 281 s each on 16 vCPUs (AMD EPYC).", "search of the defect's forms with the learned potential PET-MAD, 2 runs (256 atoms): 221 to 253 s each on 16 vCPUs (AMD EPYC).", "r²SCAN single point with a search for lower states in our DFT code, 2 runs (256 to 257 atoms): 113 to 128 s each on 16 vCPUs (AMD EPYC).", "r²SCAN rough single points on the proposed forms in our DFT code, 2 runs (256 atoms): 75 to 123 s each on 16 vCPUs (AMD EPYC).", "HSE06 relaxation in our DFT code, 6 runs (256 to 257 atoms): 14 to 74 s each on one H200.", "HSE06 single point with a search for lower states in our DFT code, 3 runs (256 to 257 atoms): 32 to 55 s each on one H200.", "HISS single point with a search for lower states in our DFT code, 2 runs (256 atoms): 51 to 108 s each on one H100.", "HISS single point with a search for lower states in our DFT code, 2 runs (256 to 257 atoms): 46 to 52 s each on one H200.", "TASK single point with a search for lower states in our DFT code, 3 runs (256 to 257 atoms): 115 to 350 s each on 16 vCPUs (AMD EPYC).", "r²SCAN relaxation in our DFT code, 2 runs (256 atoms): 12 s each on one H100.", "r²SCAN single point with a search for lower states in our DFT code (256 atoms): 12 s on one H100.", "HSE06 relaxation in our DFT code (256 atoms): 16 s on one H100.", "HSE06 single point with a search for lower states in our DFT code (256 atoms): 36 s on one H100."]}